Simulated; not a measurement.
{"series": "O going under PtSi(011)", "what_changes": "the coverage", "about": "These values are gathered from the members' own records, and the series may have further members that aren't given here. A pair of members is compared in the methods that have both. The methods disagree on it if two put it in opposite orders, each by more than any stated margin, and it's otherwise too close to tell if one is within that margin. Signs are counted likewise. A percentage is null where the mean size is within the margin. Agreement between methods doesn't show that they're right.", "quantities": [{"quantity": "the shallow state's energy over that on the face, in eV", "methods_and_checks": ["Plane-wave PAW DFT in VASP 6.6.1, with its usual datasets at 450 eV. rev-vdW-DF2 made the structures, from the proposals of the learned potential PET-MAD. RPBE, BEEF-vdW and r²SCAN+rVV10 are single points on those, with all lengths scaled to each one's own lattice. The face is an ideal one, in a small cell with no other defect, and energies are electronic unless they say otherwise. The shallow zone is the first 2 to 3 Å under the face, and the deep one the next as many. The values are for one atom going under, while any others stay on the face. Our check against measurements, mostly quoted ones, had only lone atoms in pure metals, with no halogen and only two on a lattice site. It added the interstitials' zero-point energies. For the deepest H's energy against the enthalpy of solution in the bulk, in 14 cases (H), rev-vdW-DF2 was off by a mean 0.11 eV (24% of their mean size), and by 21% in the changes between them, which met our mark. The first figure is 42% in RPBE, 52% in BEEF-vdW and 23% in r²SCAN+rVV10. For the face's state against the deepest, beside the enthalpy of segregation, in 15 cases (C, S, Si and H), rev-vdW-DF2 was off by a mean 0.29 eV (23% of their mean size), and by 56% in the changes between them, which missed our mark. The first figure is 25% in RPBE, 25% in BEEF-vdW and 30% in r²SCAN+rVV10. Those on a lattice site were off by 0.70 eV (50%) and 0.75 eV (79%), against measurements that we had marked beforehand as weak. For the barriers against measured ones, most of which are of diffusion in the bulk and were set beside the inner hop's, in 15 cases (C, H, N and O), rev-vdW-DF2 was off by a mean 0.24 eV (18% of their mean size), and by 34% in the changes between them, which missed our mark. The first figure is 17% in RPBE, 19% in BEEF-vdW and 19% in r²SCAN+rVV10."], "members": [{"member": "1.3 on each nm²", "note": "The state on the face isn't the lowest that was found. A structure with one of the film's atoms moved by over 1.5 Å lies 0.20 eV lower, in rev-vdW-DF2 on the structures' mesh, and such structures weren't sought for themselves. The shallow state isn't the lowest that was found. A structure with one of the film's atoms moved by over 1.5 Å lies 0.16 eV lower, in rev-vdW-DF2 on the structures' mesh, and such structures weren't sought for themselves.", "rev-vdW-DF2": 1.47, "RPBE": 1.78, "BEEF-vdW": 1.62, "r²SCAN+rVV10": 1.55}, {"member": "5.1 on each nm²", "note": "The layer has rebuilt the face, with one of the film's atoms 1.7 Å off its clean site. The film's sites are counted from that form, and other such forms may be lower. The shallow state has one of the film's atoms 1.7 Å off its site, so its energy includes that rearrangement. The shallow state isn't the lowest that was found. A structure with one of the film's atoms moved by over 1.5 Å lies 1.41 eV lower, in rev-vdW-DF2 on the structures' mesh, and such structures weren't sought for themselves. The deep state has one of the film's atoms 1.5 Å off its site, so its energy includes that rearrangement.", "rev-vdW-DF2": 2.72, "RPBE": 2.83, "BEEF-vdW": 2.76, "r²SCAN+rVV10": 3.05}, {"member": "10.1 on each nm²", "note": "The state on the face isn't the lowest that was found. A structure with one of the film's atoms moved by over 1.5 Å lies 11.70 eV lower, in rev-vdW-DF2 on the structures' mesh, and such structures weren't sought for themselves. The shallow state has one of the film's atoms 1.2 Å off its site, so its energy includes that rearrangement. The shallow state isn't the lowest that was found. A structure with one of the film's atoms moved by over 1.5 Å lies 6.56 eV lower, in rev-vdW-DF2 on the structures' mesh, and such structures weren't sought for themselves.", "rev-vdW-DF2": -0.37, "RPBE": -0.37, "BEEF-vdW": -0.29, "r²SCAN+rVV10": -0.41}], "agreement": {"margin": 0.05, "all methods": {"on_each_member's_sign": {"agree": 3, "disagree": 0}, "on_each_pair's_order": {"agree": 3, "disagree": 0}}, "RPBE against rev-vdW-DF2": {"on_each_member's_sign": {"agree": 3, "disagree": 0}, "on_each_pair's_order": {"agree": 3, "disagree": 0}, "mean_difference": 0.14, "mean_absolute_difference_as_percent_of_the_mean_size": 9.2, "mean_absolute_difference_in_changes_between_members_as_percent_of_their_mean_size": 10.0}, "BEEF-vdW against rev-vdW-DF2": {"on_each_member's_sign": {"agree": 3, "disagree": 0}, "on_each_pair's_order": {"agree": 3, "disagree": 0}, "mean_difference": 0.09, "mean_absolute_difference_as_percent_of_the_mean_size": 5.9, "mean_absolute_difference_in_changes_between_members_as_percent_of_their_mean_size": 3.6}, "r²SCAN+rVV10 against rev-vdW-DF2": {"on_each_member's_sign": {"agree": 3, "disagree": 0}, "on_each_pair's_order": {"agree": 3, "disagree": 0}, "mean_difference": 0.123, "mean_absolute_difference_as_percent_of_the_mean_size": 9.9, "mean_absolute_difference_in_changes_between_members_as_percent_of_their_mean_size": 12.0}}}, {"quantity": "the deep state's energy over that on the face, in eV", "methods_and_checks": ["Plane-wave PAW DFT in VASP 6.6.1, with its usual datasets at 450 eV. rev-vdW-DF2 made the structures, from the proposals of the learned potential PET-MAD. RPBE, BEEF-vdW and r²SCAN+rVV10 are single points on those, with all lengths scaled to each one's own lattice. The face is an ideal one, in a small cell with no other defect, and energies are electronic unless they say otherwise. The shallow zone is the first 2 to 3 Å under the face, and the deep one the next as many. The values are for one atom going under, while any others stay on the face. Our check against measurements, mostly quoted ones, had only lone atoms in pure metals, with no halogen and only two on a lattice site. It added the interstitials' zero-point energies. For the deepest H's energy against the enthalpy of solution in the bulk, in 14 cases (H), rev-vdW-DF2 was off by a mean 0.11 eV (24% of their mean size), and by 21% in the changes between them, which met our mark. The first figure is 42% in RPBE, 52% in BEEF-vdW and 23% in r²SCAN+rVV10. For the face's state against the deepest, beside the enthalpy of segregation, in 15 cases (C, S, Si and H), rev-vdW-DF2 was off by a mean 0.29 eV (23% of their mean size), and by 56% in the changes between them, which missed our mark. The first figure is 25% in RPBE, 25% in BEEF-vdW and 30% in r²SCAN+rVV10. Those on a lattice site were off by 0.70 eV (50%) and 0.75 eV (79%), against measurements that we had marked beforehand as weak. For the barriers against measured ones, most of which are of diffusion in the bulk and were set beside the inner hop's, in 15 cases (C, H, N and O), rev-vdW-DF2 was off by a mean 0.24 eV (18% of their mean size), and by 34% in the changes between them, which missed our mark. The first figure is 17% in RPBE, 19% in BEEF-vdW and 19% in r²SCAN+rVV10."], "members": [{"member": "1.3 on each nm²", "note": "The state on the face isn't the lowest that was found. A structure with one of the film's atoms moved by over 1.5 Å lies 0.20 eV lower, in rev-vdW-DF2 on the structures' mesh, and such structures weren't sought for themselves. The shallow state isn't the lowest that was found. A structure with one of the film's atoms moved by over 1.5 Å lies 0.16 eV lower, in rev-vdW-DF2 on the structures' mesh, and such structures weren't sought for themselves.", "rev-vdW-DF2": 2.01, "RPBE": 2.34, "BEEF-vdW": 2.18, "r²SCAN+rVV10": 2.15}, {"member": "5.1 on each nm²", "note": "The layer has rebuilt the face, with one of the film's atoms 1.7 Å off its clean site. The film's sites are counted from that form, and other such forms may be lower. The shallow state has one of the film's atoms 1.7 Å off its site, so its energy includes that rearrangement. The shallow state isn't the lowest that was found. A structure with one of the film's atoms moved by over 1.5 Å lies 1.41 eV lower, in rev-vdW-DF2 on the structures' mesh, and such structures weren't sought for themselves. The deep state has one of the film's atoms 1.5 Å off its site, so its energy includes that rearrangement.", "rev-vdW-DF2": 2.73, "RPBE": 3.02, "BEEF-vdW": 2.93, "r²SCAN+rVV10": 3.1}], "agreement": {"margin": 0.05, "all methods": {"on_each_member's_sign": {"agree": 2, "disagree": 0}, "on_each_pair's_order": {"agree": 1, "disagree": 0}}, "RPBE against rev-vdW-DF2": {"on_each_member's_sign": {"agree": 2, "disagree": 0}, "on_each_pair's_order": {"agree": 1, "disagree": 0}, "mean_difference": 0.31, "mean_absolute_difference_as_percent_of_the_mean_size": 13.1, "mean_absolute_difference_in_changes_between_members_as_percent_of_their_mean_size": 5.6}, "BEEF-vdW against rev-vdW-DF2": {"on_each_member's_sign": {"agree": 2, "disagree": 0}, "on_each_pair's_order": {"agree": 1, "disagree": 0}, "mean_difference": 0.185, "mean_absolute_difference_as_percent_of_the_mean_size": 7.8, "mean_absolute_difference_in_changes_between_members_as_percent_of_their_mean_size": 4.2}, "r²SCAN+rVV10 against rev-vdW-DF2": {"on_each_member's_sign": {"agree": 2, "disagree": 0}, "on_each_pair's_order": {"agree": 1, "disagree": 0}, "mean_difference": 0.255, "mean_absolute_difference_as_percent_of_the_mean_size": 10.8, "mean_absolute_difference_in_changes_between_members_as_percent_of_their_mean_size": 31.9}}}]}